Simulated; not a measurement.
{"series": "Core levels of the products of the adsorption of Mo(NtBu)2(NMe2)2 on the close-packed faces of bare metals", "what_changes": "the metal", "about": "These values are gathered from the members' own records, and the series may have further members that aren't given here. A pair of members is compared in the methods that have both. The methods disagree on it if two put it in opposite orders, each by more than any stated margin, and it's otherwise too close to tell if one is within that margin. Signs are counted likewise. A percentage is null where the mean size is within the margin. Agreement between methods doesn't show that they're right.", "quantities": [{"quantity": "Mo 3d5/2 binding energy from the Fermi level, in eV", "methods_and_checks": ["Plane-wave PAW DFT in VASP 6.6.1, as the difference of total energies with and without a core hole, corrected on a surface for the hole's periodic images. Each functional takes the same structure, which r²SCAN+rVV10 in our DFT code relaxed, mostly from a learned potential's proposal. Each element's binding energies are tied to one measured line, so the functionals' agreement on their size shows little, and it's their changes between members that test them. The runs have a frozen core, and on our test molecules r²SCAN's 2p shifts of Al, Si, P and S were on average 6 to 7% larger than all-electron PySCF's, by up to 0.6 eV, and some metals' were off by as large a share or more. A small shift whose initial- and final-state parts nearly cancel can be off by a larger one. A member with unlike atoms of an element gives the sort that its note names. Unless the quantity names an element, that atom can be of another element from one member to the next, as the one that binds comes first. Outside metals each face has its own zero, its vacuum level, so a change of binding energy between faces includes that of their potentials, and spectra wouldn't show it as it stands. Members can differ in their site and coverage, and their own records have the known errors."], "members": [{"member": "bare Mo(110)", "note": "3d5/2 of Mo in C10H24MoN3, bonded to 3 N, and to 2 Mo of the surface; its sort is unchecked against measurements", "r²SCAN": 228.35, "RPBE": 228.27, "PBEsol": 228.24}, {"member": "bare W(110)", "note": "3d5/2 of Mo in C12H30MoN4, bonded to 4 N, and to W of the surface; its sort is unchecked against measurements", "r²SCAN": 228.44, "RPBE": 228.36, "PBEsol": 228.34}], "agreement": {"margin": 0.1, "all methods": {"on_each_member's_sign": {"agree": 2, "disagree": 0}, "on_each_pair's_order": {"agree": 0, "disagree": 0, "too_close_to_tell": 1}}, "RPBE against r²SCAN": {"on_each_member's_sign": {"agree": 2, "disagree": 0}, "on_each_pair's_order": {"agree": 0, "disagree": 0, "too_close_to_tell": 1}, "mean_difference": -0.08, "mean_absolute_difference_as_percent_of_the_mean_size": 0.0, "mean_absolute_difference_in_changes_between_members_as_percent_of_their_mean_size": null}, "PBEsol against r²SCAN": {"on_each_member's_sign": {"agree": 2, "disagree": 0}, "on_each_pair's_order": {"agree": 0, "disagree": 0, "too_close_to_tell": 1}, "mean_difference": -0.105, "mean_absolute_difference_as_percent_of_the_mean_size": 0.0, "mean_absolute_difference_in_changes_between_members_as_percent_of_their_mean_size": null}}}, {"quantity": "shift from free Mo(NtBu)2(NMe2)2's Mo bonded to 4 N, in eV", "methods_and_checks": ["Plane-wave PAW DFT in VASP 6.6.1, as the difference of total energies with and without a core hole, corrected on a surface for the hole's periodic images. Each functional takes the same structure, which r²SCAN+rVV10 in our DFT code relaxed, mostly from a learned potential's proposal. Each element's binding energies are tied to one measured line, so the functionals' agreement on their size shows little, and it's their changes between members that test them. The runs have a frozen core, and on our test molecules r²SCAN's 2p shifts of Al, Si, P and S were on average 6 to 7% larger than all-electron PySCF's, by up to 0.6 eV, and some metals' were off by as large a share or more. A small shift whose initial- and final-state parts nearly cancel can be off by a larger one. A member with unlike atoms of an element gives the sort that its note names. Unless the quantity names an element, that atom can be of another element from one member to the next, as the one that binds comes first. Outside metals each face has its own zero, its vacuum level, so a change of binding energy between faces includes that of their potentials, and spectra wouldn't show it as it stands. Members can differ in their site and coverage, and their own records have the known errors."], "members": [{"member": "bare Mo(110)", "note": "3d5/2 of Mo in C10H24MoN3, bonded to 3 N, and to 2 Mo of the surface; counted from free Mo(NtBu)2(NMe2)2's Mo bonded to 4 N; its sort is unchecked against measurements", "r²SCAN": -2.19, "RPBE": -2.15, "PBEsol": -1.85}, {"member": "bare W(110)", "note": "3d5/2 of Mo in C12H30MoN4, bonded to 4 N, and to W of the surface; counted from free Mo(NtBu)2(NMe2)2's Mo bonded to 4 N; its sort is unchecked against measurements", "r²SCAN": -1.82, "RPBE": -1.83, "PBEsol": -1.58}], "agreement": {"margin": 0.1, "all methods": {"on_each_member's_sign": {"agree": 2, "disagree": 0}, "on_each_pair's_order": {"agree": 1, "disagree": 0}}, "RPBE against r²SCAN": {"on_each_member's_sign": {"agree": 2, "disagree": 0}, "on_each_pair's_order": {"agree": 1, "disagree": 0}, "mean_difference": 0.015, "mean_absolute_difference_as_percent_of_the_mean_size": 1.2, "mean_absolute_difference_in_changes_between_members_as_percent_of_their_mean_size": 13.5}, "PBEsol against r²SCAN": {"on_each_member's_sign": {"agree": 2, "disagree": 0}, "on_each_pair's_order": {"agree": 1, "disagree": 0}, "mean_difference": 0.29, "mean_absolute_difference_as_percent_of_the_mean_size": 14.5, "mean_absolute_difference_in_changes_between_members_as_percent_of_their_mean_size": 27.0}}}, {"quantity": "N 1s binding energy from the Fermi level, in eV", "methods_and_checks": ["Plane-wave PAW DFT in VASP 6.6.1, as the difference of total energies with and without a core hole, corrected on a surface for the hole's periodic images. Each functional takes the same structure, which r²SCAN+rVV10 in our DFT code relaxed, mostly from a learned potential's proposal. Each element's binding energies are tied to one measured line, so the functionals' agreement on their size shows little, and it's their changes between members that test them. The runs have a frozen core, and on our test molecules r²SCAN's 2p shifts of Al, Si, P and S were on average 6 to 7% larger than all-electron PySCF's, by up to 0.6 eV, and some metals' were off by as large a share or more. A small shift whose initial- and final-state parts nearly cancel can be off by a larger one. A member with unlike atoms of an element gives the sort that its note names. Unless the quantity names an element, that atom can be of another element from one member to the next, as the one that binds comes first. Outside metals each face has its own zero, its vacuum level, so a change of binding energy between faces includes that of their potentials, and spectra wouldn't show it as it stands. Members can differ in their site and coverage, and their own records have the known errors."], "members": [{"member": "bare Mo(110)", "note": "1s of N in C2H6N, bonded to 2 C, and to 2 Mo of the surface; its sort is unchecked against measurements", "r²SCAN": 398.46, "RPBE": 398.5, "PBEsol": 398.65}, {"member": "bare W(110)", "note": "1s of N in C12H30MoN4, bonded to C and Mo, and to W of the surface; its sort is unchecked against measurements", "r²SCAN": 396.86, "RPBE": 396.96, "PBEsol": 397.17}]}, {"quantity": "shift from free Mo(NtBu)2(NMe2)2's N bonded to 2 C and Mo, in eV", "methods_and_checks": ["Plane-wave PAW DFT in VASP 6.6.1, as the difference of total energies with and without a core hole, corrected on a surface for the hole's periodic images. Each functional takes the same structure, which r²SCAN+rVV10 in our DFT code relaxed, mostly from a learned potential's proposal. Each element's binding energies are tied to one measured line, so the functionals' agreement on their size shows little, and it's their changes between members that test them. The runs have a frozen core, and on our test molecules r²SCAN's 2p shifts of Al, Si, P and S were on average 6 to 7% larger than all-electron PySCF's, by up to 0.6 eV, and some metals' were off by as large a share or more. A small shift whose initial- and final-state parts nearly cancel can be off by a larger one. A member with unlike atoms of an element gives the sort that its note names. Unless the quantity names an element, that atom can be of another element from one member to the next, as the one that binds comes first. Outside metals each face has its own zero, its vacuum level, so a change of binding energy between faces includes that of their potentials, and spectra wouldn't show it as it stands. Members can differ in their site and coverage, and their own records have the known errors."], "members": [{"member": "bare Mo(110)", "note": "1s of N in C2H6N, bonded to 2 C, and to 2 Mo of the surface; counted from free Mo(NtBu)2(NMe2)2's N bonded to 2 C and Mo; its sort is unchecked against measurements", "r²SCAN": 0.03, "RPBE": -0.05, "PBEsol": 0.15}, {"member": "bare W(110)", "note": "1s of N in C12H30MoN4, bonded to 2 C and Mo, and to W of the surface; counted from free Mo(NtBu)2(NMe2)2's N bonded to 2 C and Mo; its sort is unchecked against measurements", "r²SCAN": -0.11, "RPBE": -0.22, "PBEsol": -0.05}], "agreement": {"margin": 0.1, "all methods": {"on_each_member's_sign": {"agree": 0, "disagree": 0, "too_close_to_tell": 2}, "on_each_pair's_order": {"agree": 1, "disagree": 0}}, "RPBE against r²SCAN": {"on_each_member's_sign": {"agree": 1, "disagree": 0, "too_close_to_tell": 1}, "on_each_pair's_order": {"agree": 1, "disagree": 0}, "mean_difference": -0.095, "mean_absolute_difference_as_percent_of_the_mean_size": null, "mean_absolute_difference_in_changes_between_members_as_percent_of_their_mean_size": 21.4}, "PBEsol against r²SCAN": {"on_each_member's_sign": {"agree": 0, "disagree": 0, "too_close_to_tell": 2}, "on_each_pair's_order": {"agree": 1, "disagree": 0}, "mean_difference": 0.09, "mean_absolute_difference_as_percent_of_the_mean_size": null, "mean_absolute_difference_in_changes_between_members_as_percent_of_their_mean_size": 42.9}}}, {"quantity": "C 1s binding energy from the Fermi level, in eV", "methods_and_checks": ["Plane-wave PAW DFT in VASP 6.6.1, as the difference of total energies with and without a core hole, corrected on a surface for the hole's periodic images. Each functional takes the same structure, which r²SCAN+rVV10 in our DFT code relaxed, mostly from a learned potential's proposal. Each element's binding energies are tied to one measured line, so the functionals' agreement on their size shows little, and it's their changes between members that test them. The runs have a frozen core, and on our test molecules r²SCAN's 2p shifts of Al, Si, P and S were on average 6 to 7% larger than all-electron PySCF's, by up to 0.6 eV, and some metals' were off by as large a share or more. A small shift whose initial- and final-state parts nearly cancel can be off by a larger one. A member with unlike atoms of an element gives the sort that its note names. Unless the quantity names an element, that atom can be of another element from one member to the next, as the one that binds comes first. Outside metals each face has its own zero, its vacuum level, so a change of binding energy between faces includes that of their potentials, and spectra wouldn't show it as it stands. Members can differ in their site and coverage, and their own records have the known errors."], "members": [{"member": "bare Mo(110)", "note": "1s of C in C2H6N, bonded to 3 H and N; its sort is unchecked against measurements", "r²SCAN": 285.5, "RPBE": 285.45, "PBEsol": 285.4}, {"member": "bare W(110)", "note": "1s of C in C12H30MoN4, bonded to 3 H and N; its sort is unchecked against measurements", "r²SCAN": 285.16, "RPBE": 285.15, "PBEsol": 285.13}], "agreement": {"margin": 0.1, "all methods": {"on_each_member's_sign": {"agree": 2, "disagree": 0}, "on_each_pair's_order": {"agree": 1, "disagree": 0}}, "RPBE against r²SCAN": {"on_each_member's_sign": {"agree": 2, "disagree": 0}, "on_each_pair's_order": {"agree": 1, "disagree": 0}, "mean_difference": -0.03, "mean_absolute_difference_as_percent_of_the_mean_size": 0.0, "mean_absolute_difference_in_changes_between_members_as_percent_of_their_mean_size": 11.8}, "PBEsol against r²SCAN": {"on_each_member's_sign": {"agree": 2, "disagree": 0}, "on_each_pair's_order": {"agree": 1, "disagree": 0}, "mean_difference": -0.065, "mean_absolute_difference_as_percent_of_the_mean_size": 0.0, "mean_absolute_difference_in_changes_between_members_as_percent_of_their_mean_size": 20.6}}}, {"quantity": "shift from free Mo(NtBu)2(NMe2)2's C bonded to 3 H and N, in eV", "methods_and_checks": ["Plane-wave PAW DFT in VASP 6.6.1, as the difference of total energies with and without a core hole, corrected on a surface for the hole's periodic images. Each functional takes the same structure, which r²SCAN+rVV10 in our DFT code relaxed, mostly from a learned potential's proposal. Each element's binding energies are tied to one measured line, so the functionals' agreement on their size shows little, and it's their changes between members that test them. The runs have a frozen core, and on our test molecules r²SCAN's 2p shifts of Al, Si, P and S were on average 6 to 7% larger than all-electron PySCF's, by up to 0.6 eV, and some metals' were off by as large a share or more. A small shift whose initial- and final-state parts nearly cancel can be off by a larger one. A member with unlike atoms of an element gives the sort that its note names. Unless the quantity names an element, that atom can be of another element from one member to the next, as the one that binds comes first. Outside metals each face has its own zero, its vacuum level, so a change of binding energy between faces includes that of their potentials, and spectra wouldn't show it as it stands. Members can differ in their site and coverage, and their own records have the known errors."], "members": [{"member": "bare Mo(110)", "note": "1s of C in C2H6N, bonded to 3 H and N; counted from free Mo(NtBu)2(NMe2)2's C bonded to 3 H and N; its sort is unchecked against measurements", "r²SCAN": -0.63, "RPBE": -0.77, "PBEsol": -0.59}, {"member": "bare W(110)", "note": "1s of C in C12H30MoN4, bonded to 3 H and N; counted from free Mo(NtBu)2(NMe2)2's C bonded to 3 H and N; its sort is unchecked against measurements", "r²SCAN": -0.69, "RPBE": -0.84, "PBEsol": -0.69}], "agreement": {"margin": 0.1, "all methods": {"on_each_member's_sign": {"agree": 2, "disagree": 0}, "on_each_pair's_order": {"agree": 0, "disagree": 0, "too_close_to_tell": 1}}, "RPBE against r²SCAN": {"on_each_member's_sign": {"agree": 2, "disagree": 0}, "on_each_pair's_order": {"agree": 0, "disagree": 0, "too_close_to_tell": 1}, "mean_difference": -0.145, "mean_absolute_difference_as_percent_of_the_mean_size": 22.0, "mean_absolute_difference_in_changes_between_members_as_percent_of_their_mean_size": null}, "PBEsol against r²SCAN": {"on_each_member's_sign": {"agree": 2, "disagree": 0}, "on_each_pair's_order": {"agree": 0, "disagree": 0, "too_close_to_tell": 1}, "mean_difference": 0.02, "mean_absolute_difference_as_percent_of_the_mean_size": 3.0, "mean_absolute_difference_in_changes_between_members_as_percent_of_their_mean_size": null}}}, {"quantity": "shift from free Mo(NtBu)2(NMe2)2's N bonded to C and Mo, in eV", "methods_and_checks": ["Plane-wave PAW DFT in VASP 6.6.1, as the difference of total energies with and without a core hole, corrected on a surface for the hole's periodic images. Each functional takes the same structure, which r²SCAN+rVV10 in our DFT code relaxed, mostly from a learned potential's proposal. Each element's binding energies are tied to one measured line, so the functionals' agreement on their size shows little, and it's their changes between members that test them. The runs have a frozen core, and on our test molecules r²SCAN's 2p shifts of Al, Si, P and S were on average 6 to 7% larger than all-electron PySCF's, by up to 0.6 eV, and some metals' were off by as large a share or more. A small shift whose initial- and final-state parts nearly cancel can be off by a larger one. A member with unlike atoms of an element gives the sort that its note names. Unless the quantity names an element, that atom can be of another element from one member to the next, as the one that binds comes first. Outside metals each face has its own zero, its vacuum level, so a change of binding energy between faces includes that of their potentials, and spectra wouldn't show it as it stands. Members can differ in their site and coverage, and their own records have the known errors."], "members": [{"member": "bare Mo(110)", "note": "1s of N in C10H24MoN3, bonded to C and Mo, and to 2 Mo of the surface; counted from free Mo(NtBu)2(NMe2)2's N bonded to C and Mo; its sort is unchecked against measurements", "r²SCAN": 0.15, "RPBE": 0.11, "PBEsol": 0.3}, {"member": "bare W(110)", "note": "1s of N in C12H30MoN4, bonded to C and Mo, and to W of the surface; counted from free Mo(NtBu)2(NMe2)2's N bonded to C and Mo; its sort is unchecked against measurements", "r²SCAN": -0.29, "RPBE": -0.35, "PBEsol": -0.2}], "agreement": {"margin": 0.1, "all methods": {"on_each_member's_sign": {"agree": 2, "disagree": 0}, "on_each_pair's_order": {"agree": 1, "disagree": 0}}, "RPBE against r²SCAN": {"on_each_member's_sign": {"agree": 2, "disagree": 0}, "on_each_pair's_order": {"agree": 1, "disagree": 0}, "mean_difference": -0.05, "mean_absolute_difference_as_percent_of_the_mean_size": 22.7, "mean_absolute_difference_in_changes_between_members_as_percent_of_their_mean_size": 4.5}, "PBEsol against r²SCAN": {"on_each_member's_sign": {"agree": 2, "disagree": 0}, "on_each_pair's_order": {"agree": 1, "disagree": 0}, "mean_difference": 0.12, "mean_absolute_difference_as_percent_of_the_mean_size": 54.5, "mean_absolute_difference_in_changes_between_members_as_percent_of_their_mean_size": 13.6}}}, {"quantity": "shift from free Mo(NtBu)2(NMe2)2's C bonded to N and 3 C, in eV", "methods_and_checks": ["Plane-wave PAW DFT in VASP 6.6.1, as the difference of total energies with and without a core hole, corrected on a surface for the hole's periodic images. Each functional takes the same structure, which r²SCAN+rVV10 in our DFT code relaxed, mostly from a learned potential's proposal. Each element's binding energies are tied to one measured line, so the functionals' agreement on their size shows little, and it's their changes between members that test them. The runs have a frozen core, and on our test molecules r²SCAN's 2p shifts of Al, Si, P and S were on average 6 to 7% larger than all-electron PySCF's, by up to 0.6 eV, and some metals' were off by as large a share or more. A small shift whose initial- and final-state parts nearly cancel can be off by a larger one. A member with unlike atoms of an element gives the sort that its note names. Unless the quantity names an element, that atom can be of another element from one member to the next, as the one that binds comes first. Outside metals each face has its own zero, its vacuum level, so a change of binding energy between faces includes that of their potentials, and spectra wouldn't show it as it stands. Members can differ in their site and coverage, and their own records have the known errors."], "members": [{"member": "bare Mo(110)", "note": "1s of C in C10H24MoN3, bonded to N and 3 C; counted from free Mo(NtBu)2(NMe2)2's C bonded to N and 3 C; its sort is unchecked against measurements", "r²SCAN": -0.16, "RPBE": -0.31, "PBEsol": -0.15}, {"member": "bare W(110)", "note": "1s of C in C12H30MoN4, bonded to N and 3 C; counted from free Mo(NtBu)2(NMe2)2's C bonded to N and 3 C; its sort is unchecked against measurements", "r²SCAN": -0.23, "RPBE": -0.38, "PBEsol": -0.25}], "agreement": {"margin": 0.1, "all methods": {"on_each_member's_sign": {"agree": 2, "disagree": 0}, "on_each_pair's_order": {"agree": 0, "disagree": 0, "too_close_to_tell": 1}}, "RPBE against r²SCAN": {"on_each_member's_sign": {"agree": 2, "disagree": 0}, "on_each_pair's_order": {"agree": 0, "disagree": 0, "too_close_to_tell": 1}, "mean_difference": -0.15, "mean_absolute_difference_as_percent_of_the_mean_size": 76.9, "mean_absolute_difference_in_changes_between_members_as_percent_of_their_mean_size": null}, "PBEsol against r²SCAN": {"on_each_member's_sign": {"agree": 2, "disagree": 0}, "on_each_pair's_order": {"agree": 0, "disagree": 0, "too_close_to_tell": 1}, "mean_difference": -0.005, "mean_absolute_difference_as_percent_of_the_mean_size": 7.7, "mean_absolute_difference_in_changes_between_members_as_percent_of_their_mean_size": null}}}, {"quantity": "shift from free Mo(NtBu)2(NMe2)2's C bonded to 3 H and C, in eV", "methods_and_checks": ["Plane-wave PAW DFT in VASP 6.6.1, as the difference of total energies with and without a core hole, corrected on a surface for the hole's periodic images. Each functional takes the same structure, which r²SCAN+rVV10 in our DFT code relaxed, mostly from a learned potential's proposal. Each element's binding energies are tied to one measured line, so the functionals' agreement on their size shows little, and it's their changes between members that test them. The runs have a frozen core, and on our test molecules r²SCAN's 2p shifts of Al, Si, P and S were on average 6 to 7% larger than all-electron PySCF's, by up to 0.6 eV, and some metals' were off by as large a share or more. A small shift whose initial- and final-state parts nearly cancel can be off by a larger one. A member with unlike atoms of an element gives the sort that its note names. Unless the quantity names an element, that atom can be of another element from one member to the next, as the one that binds comes first. Outside metals each face has its own zero, its vacuum level, so a change of binding energy between faces includes that of their potentials, and spectra wouldn't show it as it stands. Members can differ in their site and coverage, and their own records have the known errors."], "members": [{"member": "bare Mo(110)", "note": "1s of C in C10H24MoN3, bonded to 3 H and C; counted from free Mo(NtBu)2(NMe2)2's C bonded to 3 H and C; its sort is unchecked against measurements", "r²SCAN": -0.42, "RPBE": -0.59, "PBEsol": -0.43}, {"member": "bare W(110)", "note": "1s of C in C12H30MoN4, bonded to 3 H and C; counted from free Mo(NtBu)2(NMe2)2's C bonded to 3 H and C; its sort is unchecked against measurements", "r²SCAN": -0.64, "RPBE": -0.8, "PBEsol": -0.66}], "agreement": {"margin": 0.1, "all methods": {"on_each_member's_sign": {"agree": 2, "disagree": 0}, "on_each_pair's_order": {"agree": 1, "disagree": 0}}, "RPBE against r²SCAN": {"on_each_member's_sign": {"agree": 2, "disagree": 0}, "on_each_pair's_order": {"agree": 1, "disagree": 0}, "mean_difference": -0.165, "mean_absolute_difference_as_percent_of_the_mean_size": 31.1, "mean_absolute_difference_in_changes_between_members_as_percent_of_their_mean_size": 4.5}, "PBEsol against r²SCAN": {"on_each_member's_sign": {"agree": 2, "disagree": 0}, "on_each_pair's_order": {"agree": 1, "disagree": 0}, "mean_difference": -0.015, "mean_absolute_difference_as_percent_of_the_mean_size": 2.8, "mean_absolute_difference_in_changes_between_members_as_percent_of_their_mean_size": 4.5}}}, {"quantity": "shift from the substrate's own line, of a surface atom that the species has changed, in eV", "methods_and_checks": ["Plane-wave PAW DFT in VASP 6.6.1, as the difference of total energies with and without a core hole, corrected on a surface for the hole's periodic images. Each functional takes the same structure, which r²SCAN+rVV10 in our DFT code relaxed, mostly from a learned potential's proposal. Each element's binding energies are tied to one measured line, so the functionals' agreement on their size shows little, and it's their changes between members that test them. The runs have a frozen core, and on our test molecules r²SCAN's 2p shifts of Al, Si, P and S were on average 6 to 7% larger than all-electron PySCF's, by up to 0.6 eV, and some metals' were off by as large a share or more. A small shift whose initial- and final-state parts nearly cancel can be off by a larger one. A member with unlike atoms of an element gives the sort that its note names. Unless the quantity names an element, that atom can be of another element from one member to the next, as the one that binds comes first. Outside metals each face has its own zero, its vacuum level, so a change of binding energy between faces includes that of their potentials, and spectra wouldn't show it as it stands. Members can differ in their site and coverage, and their own records have the known errors."], "members": [{"member": "bare Mo(110)", "note": "3d5/2 of surface Mo bonded to 10 Mo, and to N of the species; its sort is unchecked against measurements", "r²SCAN": -0.08, "RPBE": -0.11, "PBEsol": -0.1}, {"member": "bare W(110)", "note": "4f7/2 of surface W bonded to 10 W, and to N of the species; its sort is unchecked against measurements", "r²SCAN": -0.04, "RPBE": -0.04, "PBEsol": -0.04}], "agreement": {"margin": 0.1, "all methods": {"on_each_member's_sign": {"agree": 0, "disagree": 0, "too_close_to_tell": 2}, "on_each_pair's_order": {"agree": 0, "disagree": 0, "too_close_to_tell": 1}}, "RPBE against r²SCAN": {"on_each_member's_sign": {"agree": 0, "disagree": 0, "too_close_to_tell": 2}, "on_each_pair's_order": {"agree": 0, "disagree": 0, "too_close_to_tell": 1}, "mean_difference": -0.015, "mean_absolute_difference_as_percent_of_the_mean_size": null, "mean_absolute_difference_in_changes_between_members_as_percent_of_their_mean_size": null}, "PBEsol against r²SCAN": {"on_each_member's_sign": {"agree": 0, "disagree": 0, "too_close_to_tell": 2}, "on_each_pair's_order": {"agree": 0, "disagree": 0, "too_close_to_tell": 1}, "mean_difference": -0.01, "mean_absolute_difference_as_percent_of_the_mean_size": null, "mean_absolute_difference_in_changes_between_members_as_percent_of_their_mean_size": null}}}]}